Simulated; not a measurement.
{"formula": "Mg2HfVO6", "space_group": "P1", "property": "refractive index and optical absorption", "method": {"name": "r²SCAN+U by independent particles, moved to HSE06's gap, without excitons, local fields, phonons or spin–orbit coupling", "program": "dft", "known_error": "We have no test on magnets, and in our tests on 54 other crystals with direct gaps over 1.2 eV, it missed the refractive index measured below the gap by 3% on average."}, "notes": ["The onsets share the error of HSE06's gap. In our tests on seven magnetic oxides of Ti or V, HSE06's gap was 0.9 to 2.2 eV wider than the measured one.", "Coordinates of k are in the reciprocal axes of the conventional cell.", "The remaining notes are on the crystal's structure and ground state.", "r²SCAN+U can choose the wrong magnetic order, or give one to a crystal that really has none.", "A U can give moments to a compound with one d electron that really has none, as it does the metal SrVO₃, and VO₂, whose ions really pair."], "caution": "Some of these results are doubtful; see the notes after them.", "structure": {"cell": {"a": 5.127, "b": 5.143, "c": 5.49, "alpha": 62.16, "beta": 62.52, "gamma": 60.53}, "sites": [["Mg", "1a", 0, 0, 0], ["Mg", "1a", 0.4958, 0.5109, 0.498], ["Hf", "1a", 0.7915, 0.789, 0.6364], ["V", "1a", 0.2925, 0.3032, 0.1247], ["O", "1a", 0.0861, 0.4031, 0.833], ["O", "1a", 0.176, 0.9311, 0.3206], ["O", "1a", 0.3931, 0.6885, 0.8268], ["O", "1a", 0.5478, 0.2038, 0.3158], ["O", "1a", 0.6733, 0.0951, 0.8295], ["O", "1a", 0.9113, 0.5807, 0.3161]], "relaxed_in": "r²SCAN+U (U = 1 eV on V)", "starting_structure": "a calculated one from the Alexandria database"}, "values": {"refractive_index_at_long_wavelengths": 2.03, "electronic_permittivity": 4.12, "refractive_index_at_589_nm": 2.09, "refractive_index_at_589_nm_by_polarisation": {"at 47° from c": 2.05, "at 23° from b": 2.08, "at 16° from a": 2.13}, "birefringence_at_long_wavelengths": 0.078, "birefringence_at_589_nm": 0.081, "abbe_number": 20, "onset_of_direct_absorption_at_1_per_μm_eV": 2.96, "onset_above_band_gap_eV": 0.05, "onset_of_direct_absorption_at_10_per_μm_eV": 4.79, "direct_absorption_at_589_nm_per_μm": 0, "efficiency_of_an_ideal_solar_cell_0.5_μm_thick_by_direct_absorption_percent": 4.1}, "ground_state": {"method": "r²SCAN+U", "program": "dft", "energy_above_hull_meV_per_atom": 66, "magnetic_order": "ferromagnetic", "kind_of_order_is_decided_in_this_method": false}, "notes_on_the_results": {"notes": ["Every transition is moved up by 1.67 eV, which makes the least direct gap 2.95 eV, as in HSE06. The band gap in HSE06 is 2.91 eV, and without phonons nothing is absorbed between the two.", "The transition across r²SCAN+U's least direct gap, at a point near k = (0.45, 0.3, 0), is weak: its Kane energy 2|p|²/m is 0.03 eV, as a mean over polarisations. No transition at that point up to 3.0 eV higher has a mean Kane energy of 1 eV.", "Some polarisation reaches 1 per μm at 2.95 eV, and at 3.03 eV all of them do, a spread of 0.08 eV. The first polarisation lies at 28° from b and the last at 30° from c, 81° apart.", "Up to 10 eV, the mean ε₂, smoothed, has peaks of 0.78 at 3.2 eV, 3.0 at 5.7 eV, 4.9 at 7.5 eV and 4.6 at 9.5 eV.", "Sunlight (AM1.5G) offers 2.4 mA/cm² above the band gap of 2.91 eV, of which a film 500 nm thick on a mirror, with no reflection at its front, absorbs 1.7. With only the radiative loss of a perfect absorber with that gap, a film's efficiency would be 4.1%. That is as uncertain as the absorption near the edge.", "The shift exceeds the gap that it corrects, so the strength of the absorption near the edge is uncertain. Where that absorption is strong, the index is uncertain too, even at long wavelengths. In a magnet one shift for all transitions is crude, and those within an ion's own shell, which colour many such crystals, are missing.", "The remaining notes are on the crystal's structure and ground state.", "The magnetic order is undecided, since the lowest states are too close to rank with confidence.", "The gap depends on the order: in r²SCAN+U and on the same k-points, another state, with opposed spins and no net moment, has a gap that is 0.13 eV wider."]}, "run_times": {"this_property": ["HSE06 single point with band energies (10 atoms, 4×4×4 k-mesh, bands at 4 k-points, spin-polarised): 46 s on 16 vCPUs (AMD EPYC).", "r²SCAN+U single point with independent-particle optics, 2 runs (10 atoms, 392 k-points, spin-polarised): 72 s (1 k-point for the optics, 23 empty bands) and 7.7 min (36 empty bands) on 16 vCPUs (AMD EPYC).", "Together these used 2.6 vCPU-hours."]}}